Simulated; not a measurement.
{"film": "densified amorphous SiO₂", "gas": "CO", "method": "Plane-wave PAW DFT in VASP 6.6.1, at Γ, in fixed periodic cells with one neutral molecule or atom of the gas. The learned potential PET-MAD-S 1.6, with D3, proposed the sites and paths, and chose the optimiser's steps. Any structure here was then relaxed on r²SCAN+rVV10's own forces, with a cutoff of 400 eV and VASP's standard PAW datasets for most non-metals. Those settings also gave the vibrations, and leave multiple bonds such as N₂'s about 1% too long. Energies are single points at those structures, with more accurate datasets and a cutoff of 600 eV, in r²SCAN+rVV10, rev-vdW-DF2, PBE0-D3(BJ) and r²SCAN. The last lacks long-range dispersion, and any of them may prefer another site or path than the first's. Spin is assumed to be absent. Energies have no zero-point or thermal term, unless they say so.", "cells": "The film is modelled by 5 periodic cells, with no surface, which were chosen from 12 for a low energy and a wide gap. Each was built from chosen groups, with no dangling bond, by Wooten, Winer and Weaire's bond switching on our own rough springs, at a chosen 2.7 g/cm³, so its chemistry is assumed, and a deposited film has more defects. The learned potential PET-MAD-S 1.6 then relaxed each, with or without a brief anneal, and kept whichever of 40 or more local disturbances lowered it, and r²SCAN+rVV10 relaxed it to zero stress. This case tried 5 of them, with their atoms relaxed again in VASP.", "check_against_measurements": "This case has no verdict of its own. r²SCAN+rVV10's medians, with zero-point energy, were compared with measurements by marks that were set beforehand. For He, Ne, H₂, O₂, Ar and N₂ in plain, melt-quenched amorphous SiO₂ they're 0.07 eV from silica glass's heats of solution on average, and five bind too strongly. That passes the mark of 0.1 eV, but is 64% of their mean size, so it shows little more than that they're small. SiO₂ of ordinary density that was built by bond switching does the same.", "known_errors": "These are in r²SCAN+rVV10, with percentages of the values' mean size. A case's cells scatter by 0.12 eV (33%) on average, as a standard deviation, so a median of five is itself rough. In cells of 22 films, nearly all of light elements, eight k-points, relaxing at the final settings, or single points in a second code (our DFT code) each moved the value by at most 0.006 eV (under 2%) on average, as did eight copies of the cell with one molecule, in the learned potential. A harder search from another seed found a site more than 0.05 eV lower in 1 of 30 cells, by 0.38 eV (57% of that one).", "film_alone": {"atoms_in_a_cell": {"Si": 40, "O": 80}, "density_g_per_cm3": 2.55, "median_gap_at_Γ_eV": {"r²SCAN+rVV10": 6.13, "rev-vdW-DF2": 5.42, "PBE0-D3(BJ)": 8.2, "r²SCAN": 6.24}}, "definitions": "A cell's energy of solution is that of moving one molecule or atom from the vacuum to the lowest site found in that cell, and is negative where it binds. The gas has to stay whole, with no new covalent bond, though it may bind to a metal's ion, and H₂O, NH₃, HF and H₂ to any cation. The potential relaxed it from dozens of starts in each cell, and r²SCAN+rVV10 from the lowest few of those. A real film also has rare sites that cells so small lack, which could hold the first of a gas more tightly. The gas's vibrations are harmonic, with the film held. One whose force constant is negative or under 0.05 eV/Å² is listed as soft, and is raised to that wherever it's used. The film's strain energy is that of its atoms as they stand, with the gas taken away, minus the relaxed film's. Two of the film's atoms count as bonded up to 0.33 Å beyond their covalent radii's sum, but not a metal to a metal, Si or Ge, nor two cations that only share an edge. A bond is listed as broken or made only if their distance also changes by more than 0.5 Å.", "cells_with_a_value": 5, "free_gas_in_r²SCAN+rVV10": {"bonds_Å": [1.135], "wavenumbers_per_cm": [2190]}, "median_energy_of_solution_eV": {"r²SCAN+rVV10": -0.1, "rev-vdW-DF2": 0.0, "PBE0-D3(BJ)": -0.04, "r²SCAN": 0.19}, "methods_with_dispersion_agree": {"on_the_sign": true, "spread_eV": 0.1, "as_a_percent_of_r²SCAN+rVV10's": 100}, "r²SCAN+rVV10's_median_with_the_gas's_zero-point_energy_eV": -0.05, "by_cell": {"cell 1": {"energy_above_the_free_gas_eV": {"r²SCAN+rVV10": 0.22, "rev-vdW-DF2": 0.37, "PBE0-D3(BJ)": 0.28, "r²SCAN": 0.52}, "r²SCAN+rVV10": {"zero-point_energy_above_the_free_gas's_eV": 0.05, "gas's_wavenumbers_per_cm": [100, 120, 140, 220, 270, 2200], "gas's_bonds_Å": [1.134], "nearest_contacts_Å": "C···O 2.60, O···O 2.67, O···O 2.70, O···O 2.80, C···O 2.83, O···O 2.87", "gas's_Bader_charge": -0.02, "from_its_centre_to_the_untouched_film's_nearest_atom_Å": 2.42, "film's_largest_move_Å": "O 0.26", "film's_strain_energy_eV": 0.13, "film's_bonds_changed": "none", "gas's_atoms_from_its_centre_Å": "O 0.21 -0.42 -0.13; C -0.28 0.56 0.17", "film's_atoms_within_4_Å_of_that_centre": "O -2.32 -0.78 1.07; O 2.00 1.38 -1.34; O -1.68 -1.93 -1.32; O 2.56 -1.65 0.21; O 0.94 -1.81 2.27; Si -2.81 -1.27 -0.40; O 1.63 2.48 0.98; O -0.43 1.50 -2.72; Si 0.86 2.28 -2.11; O -1.76 1.23 2.69; O 0.23 3.29 -1.01; Si 2.77 2.08 -0.09; O 1.83 -1.75 -2.37; O -3.35 0.04 -1.17; Si -2.95 0.37 2.04; Si 2.13 -2.56 1.46; Si 0.54 3.60 0.56; Si 3.06 -1.79 -1.32; O -0.62 3.41 1.67; Si -0.77 2.48 3.00"}}, "cell 2": {"energy_above_the_free_gas_eV": {"r²SCAN+rVV10": -0.35, "rev-vdW-DF2": -0.26, "PBE0-D3(BJ)": -0.3, "r²SCAN": -0.06}, "r²SCAN+rVV10": {"zero-point_energy_above_the_free_gas's_eV": 0.04, "gas's_wavenumbers_per_cm": [100, 110, 120, 130, 190, 2200], "gas's_bonds_Å": [1.134], "nearest_contacts_Å": "O···O 2.91, C···O 2.96, O···O 3.00, O···O 3.00, O···O 3.03, C···O 3.05", "gas's_Bader_charge": -0.01, "from_its_centre_to_the_untouched_film's_nearest_atom_Å": 2.99, "film's_largest_move_Å": "O 0.09", "film's_strain_energy_eV": 0.02, "film's_bonds_changed": "none", "gas's_atoms_from_its_centre_Å": "O -0.42 0.19 -0.15; C 0.56 -0.26 0.20", "film's_atoms_within_4_Å_of_that_centre": "O -0.13 -2.80 -1.15; O 0.62 2.99 0.37; O -0.34 -0.82 -3.04; O -1.38 2.10 1.96; O -3.24 -0.41 0.25; O -1.11 1.67 -2.67; O 2.55 -0.68 -2.14; O 1.53 1.73 -2.50; O 0.54 -0.90 3.27; O 2.65 0.56 2.26; Si -1.55 0.25 -3.29; O -2.77 -0.20 -2.36; Si -0.34 -2.42 -2.72; O 3.08 2.07 0.19; Si -0.55 3.40 1.43; Si 2.17 -0.73 3.10; O 2.85 -2.63 -0.27; Si -3.70 0.30 -1.15; Si 3.53 -1.38 -1.03; O 1.01 -3.62 1.15; Si 0.21 2.49 -3.05; Si -0.03 -3.97 -0.03; Si 3.72 0.92 1.09"}}, "cell 3": {"energy_above_the_free_gas_eV": {"r²SCAN+rVV10": -0.03, "rev-vdW-DF2": 0.07, "PBE0-D3(BJ)": 0.06, "r²SCAN": 0.28}, "r²SCAN+rVV10": {"zero-point_energy_above_the_free_gas's_eV": 0.05, "gas's_wavenumbers_per_cm": [90, 130, 150, 170, 270, 2180], "gas's_bonds_Å": [1.136], "nearest_contacts_Å": "C···O 2.68, C···O 2.74, O···O 2.76, O···O 2.81, C···O 2.81, O···O 2.94", "gas's_Bader_charge": -0.02, "from_its_centre_to_the_untouched_film's_nearest_atom_Å": 2.78, "film's_largest_move_Å": "O 0.18", "film's_strain_energy_eV": 0.08, "film's_bonds_changed": "none", "gas's_atoms_from_its_centre_Å": "O -0.45 -0.10 0.16; C 0.60 0.13 -0.22", "film's_atoms_within_4_Å_of_that_centre": "O 1.86 -1.76 1.31; O 0.05 1.42 -2.50; O 1.75 0.76 2.27; O -0.49 -2.81 0.91; O 0.69 2.77 1.17; O -2.09 1.93 -1.20; O -1.47 -2.35 -1.52; O -3.16 0.24 0.55; O 0.76 -1.61 -2.89; Si 2.37 -0.70 2.42; Si -1.72 -3.07 -0.08; Si 2.09 2.25 1.79; Si 0.97 -3.10 1.48; O 2.73 0.84 -2.25; Si -1.20 2.45 -2.42; Si -3.43 1.24 -0.68; Si 1.60 1.81 -2.85; Si -0.66 -2.42 -2.91; O 3.13 2.23 0.54; O -1.68 0.95 3.42; O -3.05 -2.44 0.58"}}, "cell 4": {"energy_above_the_free_gas_eV": {"r²SCAN+rVV10": -0.21, "rev-vdW-DF2": -0.1, "PBE0-D3(BJ)": -0.17, "r²SCAN": 0.07}, "r²SCAN+rVV10": {"zero-point_energy_above_the_free_gas's_eV": 0.04, "gas's_wavenumbers_per_cm": [70, 100, 120, 130, 230, 2160], "gas's_bonds_Å": [1.139], "nearest_contacts_Å": "C···O 2.77, C···O 2.81, O···O 3.05, O···O 3.05, C···O 3.05, C···O 3.12", "gas's_Bader_charge": -0.01, "from_its_centre_to_the_untouched_film's_nearest_atom_Å": 2.85, "film's_largest_move_Å": "O 0.06", "film's_strain_energy_eV": 0.01, "film's_bonds_changed": "none", "gas's_atoms_from_its_centre_Å": "O 0.32 -0.36 0.08; C -0.43 0.48 -0.10", "film's_atoms_within_4_Å_of_that_centre": "O 1.33 2.52 0.53; O -2.88 -0.66 0.63; O -1.56 -1.56 -2.07; O -1.19 -1.50 2.46; O 0.12 0.11 -3.15; O 3.24 0.52 0.10; Si 2.71 2.05 -0.20; Si -0.27 -1.48 -3.08; Si -2.41 -1.96 1.47; O 1.52 -1.57 2.81; O 2.85 -1.81 -1.20; O -1.76 -3.09 0.51; O 0.78 -2.53 -2.44; O -2.03 1.53 -2.78; O 2.51 2.15 -1.82; Si 0.03 -1.56 3.51; Si -3.71 0.74 0.77; O -3.02 1.63 1.95"}}, "cell 5": {"energy_above_the_free_gas_eV": {"r²SCAN+rVV10": -0.1, "rev-vdW-DF2": 0.0, "PBE0-D3(BJ)": -0.04, "r²SCAN": 0.19}, "r²SCAN+rVV10": {"zero-point_energy_above_the_free_gas's_eV": 0.05, "gas's_wavenumbers_per_cm": [80, 150, 180, 210, 240, 2180], "gas's_bonds_Å": [1.136], "nearest_contacts_Å": "C···O 2.69, O···O 2.74, O···O 2.79, C···O 2.87, C···O 2.92, C···O 2.99", "gas's_Bader_charge": -0.01, "from_its_centre_to_the_untouched_film's_nearest_atom_Å": 2.56, "film's_largest_move_Å": "O 0.19", "film's_strain_energy_eV": 0.07, "film's_bonds_changed": "none", "gas's_atoms_from_its_centre_Å": "O 0.42 0.14 -0.21; C -0.56 -0.18 0.27", "film's_atoms_within_4_Å_of_that_centre": "O -1.81 0.70 -1.94; O 1.35 1.67 1.86; O 1.90 -2.04 -1.15; O 0.54 -0.82 2.85; O -1.48 -1.83 -1.95; O -0.19 -3.13 -0.02; Si 1.69 0.28 2.65; O -0.80 2.96 -0.75; O 2.85 -0.40 1.76; Si -1.56 2.30 -2.02; O -2.52 1.69 1.62; Si -2.57 -0.67 -2.23; Si -1.51 -3.09 -0.92; Si 1.37 -3.35 -0.34; O 2.17 0.01 -2.98; Si 2.07 -1.60 -2.69; O -1.94 -0.46 3.23; Si -3.03 0.32 2.35; O -2.66 -2.79 0.18; Si -0.76 -1.50 3.54"}}}, "run_times": ["r²SCAN+rVV10 relaxation and vibrations of the free gas, in VASP (2 atoms): 667 s on 16 vCPUs (AMD EPYC).", "single points in r²SCAN+rVV10, then rev-vdW-DF2, then r²SCAN, then PBE0-D3(BJ), in VASP, 16 runs (2 to 122 atoms): 187 to 2,502 s each on 16 vCPUs (AMD EPYC, Intel Xeon).", "r²SCAN+rVV10 relaxation of the film alone, in VASP, 10 runs (120 atoms): 204 to 4,210 s each on 16 vCPUs (AMD EPYC, Intel Xeon).", "the search for sites and paths with the learned potential PET-MAD-S 1.6, 5 runs (122 atoms): 3,360 to 8,821 s each on 16 vCPUs (AMD EPYC).", "r²SCAN+rVV10 relaxation of the gas at a site, in VASP, 13 runs (122 atoms): 163 to 417 s each on 16 vCPUs (AMD EPYC, Intel Xeon).", "r²SCAN+rVV10 search for the saddle at a top, in VASP, 21 runs (122 atoms): 402 to 995 s each on 16 vCPUs (AMD EPYC, Intel Xeon).", "r²SCAN+rVV10 relaxations from both sides of the highest top, in VASP, 5 runs (122 atoms): 1,314 to 3,339 s each on 16 vCPUs (AMD EPYC, Intel Xeon).", "single points in r²SCAN+rVV10, in VASP, 10 runs (120 atoms): 239 to 328 s each on 16 vCPUs (AMD EPYC, Intel Xeon).", "r²SCAN+rVV10 vibrations of the gas in the held film, in VASP, 10 runs (122 atoms): 679 to 1,074 s each on 16 vCPUs (AMD EPYC, Intel Xeon)."]}